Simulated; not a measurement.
{"material": "amorphous Ba₀.₇Sc₀.₃O₁.₁₅ on GaN", "family": "amorphous insulators on GaN and silicon carbide", "design": {"channel": "GaN", "host": "Ba", "guest": "Sc", "share": 0.3, "nitrogen": 0}, "what": "one periodic stack of amorphous Ba₀.₇Sc₀.₃O₁.₁₅ and GaN(0001), with two interfaces", "formula": "Ba32Ga120Sc14H18N120O62", "method": "Quenched from the melt with the learned potential PET-MAD, and partly relaxed in r²SCAN with the channel's inner planes held. The barriers use this stack's line-up, HSE06 edges for the channel, and dielectric-dependent PBE0 edges for the vibrating glass. The channel is two mirrored halves, whose backs are capped with hydrogen and face each other across a gap.", "check_against_measurements": {"summary": "Barriers for holes were compared with 18 photoemission values from three groups, mostly of simple oxides on GaN. A change of insulator within one group's values was 0.63 eV off, against 1.03 eV for predicting no change, but among the metal oxides alone it was hardly better than predicting no change. Barriers for electrons failed the same check (1.6 eV off, no better than no change), and oxynitrides, the interface's own dipole and the other properties are unchecked.", "properties": {"barrier for holes": {"bar": "missed, with an error in a change of 0.63 eV, where 0.5 was allowed and predicting no change gives 1.03", "least_change_taken_as_resolved": "0.65 eV"}}, "failed": {"barrier for electrons": "an error in a change of 1.63 eV, against a bar of 0.50 and 1.60 for predicting no change"}}, "known_limit": "Against 12 measured cases on GaN and SiC, ten of this method's conduction edges were within about 0.8 eV, as often high as low. MgO's was about 3 eV too low, and that of an oxide of Al and Ti 1.5 eV too high. So a change in the barrier for electrons between insulators was no better than predicting none.", "caveats": ["By our own rule, a cell is partly crystallised if its cations' strongest Bragg peak is over half a perfect crystal's. Glassy ones have 0.15 to 0.4 of it, and some lie between.", "The hybrid's gaps of these glasses can miss those of real films by about 2 eV either way. Silica's is 9.9 eV against a measured 8.9 (Afanas'ev and Stesmans, 2000), and MgO's barriers on GaN are 2.3 eV for holes and 0.1 for electrons, against a measured 1.2 and 2.8 (Supardan and colleagues, 2019)."], "quench_ps": 13.8, "partly_crystallised": false, "strongest_bragg_peak_of_the_cations": 0.234, "barriers_ev": {"electrons": 1.332, "holes": -0.026}, "r2scan_gap_at_one_k_point_ev": 1.194, "largest_force_left_ev_angstrom": 0.514, "structure_from_learned_potential": {"lattice_angstrom": [[9.567, 5.524, 0.0], [-9.567, 5.524, 0.0], [0.0, 0.0, 56.838]], "sites_fractional": [["Ga", 0.0022, 0.4999, 0.4833], ["Ga", 0.178, 0.8357, 0.4949], ["Ga", 0.9985, 0.0059, 0.4942], ["Ga", 0.1646, 0.3354, 0.4937], ["Ga", 0.3519, 0.6606, 0.4937], ["Ga", 0.3301, 0.1664, 0.4967], ["Ga", 0.498, 0.5173, 0.4934], ["Ga", 0.6658, 0.8355, 0.4855], ["Ga", 0.509, 0.0065, 0.4957], ["Ga", 0.6649, 0.3382, 0.497], ["Ga", 0.8411, 0.6751, 0.498], ["Ga", 0.8325, 0.1774, 0.4927], ["N", 0.1779, 0.666, 0.4829], ["N", 0.341, 0.0051, 0.4836], ["N", 0.1655, 0.1682, 0.4828], ["N", 0.3275, 0.4926, 0.48], ["N", 0.4985, 0.8364, 0.4814], ["N", 0.4991, 0.3431, 0.4852], ["N", 0.6756, 0.6712, 0.4823], ["N", 0.832, 0.0068, 0.4818], ["N", 0.6656, 0.1753, 0.4822], ["N", 0.8351, 0.506, 0.4836], ["N", 0.0063, 0.8383, 0.4843], ["N", 0.0018, 0.3327, 0.4797], ["Ga", 0.1719, 0.6707, 0.4473], ["Ga", 0.3351, 0.002, 0.449], ["Ga", 0.1677, 0.1671, 0.4486], ["Ga", 0.332, 0.4985, 0.4469], ["Ga", 0.4973, 0.8345, 0.4469], ["Ga", 0.4988, 0.3335, 0.4495], ["Ga", 0.6679, 0.6643, 0.4473], ["Ga", 0.8361, 0.0032, 0.447], ["Ga", 0.6657, 0.1678, 0.4483], ["Ga", 0.8284, 0.5001, 0.4479], ["Ga", 0.0007, 0.8338, 0.4492], ["Ga", 0.0009, 0.3303, 0.446], ["N", 0.0, 0.5, 0.4367], ["N", 0.1667, 0.8333, 0.4367], ["N", 0.0, 0.0, 0.4367], ["N", 0.1667, 0.3333, 0.4367], ["N", 0.3333, 0.6667, 0.4367], ["N", 0.3333, 0.1667, 0.4367], ["N", 0.5, 0.5, 0.4367], ["N", 0.6667, 0.8333, 0.4367], ["N", 0.5, 0.0, 0.4367], ["N", 0.6667, 0.3333, 0.4367], ["N", 0.8333, 0.6667, 0.4367], ["N", 0.8333, 0.1667, 0.4367], ["Ga", 0.0, 0.5, 0.4023], ["Ga", 0.1667, 0.8333, 0.4023], ["Ga", 0.0, 0.0, 0.4023], ["Ga", 0.1667, 0.3333, 0.4023], ["Ga", 0.3333, 0.6667, 0.4023], ["Ga", 0.3333, 0.1667, 0.4023], ["Ga", 0.5, 0.5, 0.4023], ["Ga", 0.6667, 0.8333, 0.4023], ["Ga", 0.5, 0.0, 0.4023], ["Ga", 0.6667, 0.3333, 0.4023], ["Ga", 0.8333, 0.6667, 0.4023], ["Ga", 0.8333, 0.1667, 0.4023], ["N", 0.1667, 0.6667, 0.391], ["N", 0.3333, 1.0, 0.391], ["N", 0.1667, 0.1667, 0.391], ["N", 0.3333, 0.5, 0.391], ["N", 0.5, 0.8333, 0.391], ["N", 0.5, 0.3333, 0.391], ["N", 0.6667, 0.6667, 0.391], ["N", 0.8333, 1.0, 0.391], ["N", 0.6667, 0.1667, 0.391], ["N", 0.8333, 0.5, 0.391], ["N", 0.0, 0.8333, 0.391], ["N", 1.0, 0.3333, 0.391], ["Ga", 0.1667, 0.6667, 0.3566], ["Ga", 0.3333, 1.0, 0.3566], ["Ga", 0.1667, 0.1667, 0.3566], ["Ga", 0.3333, 0.5, 0.3566], ["Ga", 0.5, 0.8333, 0.3566], ["Ga", 0.5, 0.3333, 0.3566], ["Ga", 0.6667, 0.6667, 0.3566], ["Ga", 0.8333, 1.0, 0.3566], ["Ga", 0.6667, 0.1667, 0.3566], ["Ga", 0.8333, 0.5, 0.3566], ["Ga", 0.0, 0.8333, 0.3566], ["Ga", 1.0, 0.3333, 0.3566], ["N", 0.0, 0.5, 0.3453], ["N", 0.1667, 0.8333, 0.3453], ["N", 0.0, 0.0, 0.3453], ["N", 0.1667, 0.3333, 0.3453], ["N", 0.3333, 0.6667, 0.3453], ["N", 0.3333, 0.1667, 0.3453], ["N", 0.5, 0.5, 0.3453], ["N", 0.6667, 0.8333, 0.3453], ["N", 0.5, 0.0, 0.3453], ["N", 0.6667, 0.3333, 0.3453], ["N", 0.8333, 0.6667, 0.3453], ["N", 0.8333, 0.1667, 0.3453], ["Ga", 0.0, 0.5, 0.3109], ["Ga", 0.1667, 0.8333, 0.3109], ["Ga", 0.0, 0.0, 0.3109], ["Ga", 0.1667, 0.3333, 0.3109], ["Ga", 0.3333, 0.6667, 0.3109], ["Ga", 0.3333, 0.1667, 0.3109], ["Ga", 0.5, 0.5, 0.3109], ["Ga", 0.6667, 0.8333, 0.3109], ["Ga", 0.5, 0.0, 0.3109], ["Ga", 0.6667, 0.3333, 0.3109], ["Ga", 0.8333, 0.6667, 0.3109], ["Ga", 0.8333, 0.1667, 0.3109], ["N", 0.1667, 0.6667, 0.2996], ["N", 0.3333, 1.0, 0.2996], ["N", 0.1667, 0.1667, 0.2996], ["N", 0.3333, 0.5, 0.2996], ["N", 0.5, 0.8333, 0.2996], ["N", 0.5, 0.3333, 0.2996], ["N", 0.6667, 0.6667, 0.2996], ["N", 0.8333, 1.0, 0.2996], ["N", 0.6667, 0.1667, 0.2996], ["N", 0.8333, 0.5, 0.2996], ["N", 0.0, 0.8333, 0.2996], ["N", 1.0, 0.3333, 0.2996], ["H", 0.3333, 1.0, 0.2817], ["H", 0.1667, 0.1667, 0.2817], ["H", 0.3333, 0.5, 0.2817], ["H", 0.5, 0.8333, 0.2817], ["H", 0.6667, 0.6667, 0.2817], ["H", 0.6667, 0.1667, 0.2817], ["H", 0.8333, 0.5, 0.2817], ["H", 0.0, 0.8333, 0.2817], ["H", 1.0, 0.3333, 0.2817], ["Ga", 0.0, 0.5044, 0.005], ["Ga", 0.1646, 0.852, 0.9998], ["Ga", 0.0173, 0.0006, 0.0026], ["Ga", 0.1663, 0.3317, 0.9983], ["Ga", 0.3353, 0.6704, 0.9989], ["Ga", 0.3176, 0.1509, 0.0043], ["Ga", 0.4962, 0.493, 0.0007], ["Ga", 0.6721, 0.8312, 0.9965], ["Ga", 0.5059, 0.0034, 0.9978], ["Ga", 0.6642, 0.3306, 0.9987], ["Ga", 0.8372, 0.6684, 0.9986], ["Ga", 0.8355, 0.1724, 0.9999], ["N", 0.1672, 0.6772, 0.0092], ["N", 0.341, 0.9962, 0.0124], ["N", 0.166, 0.1745, 0.0137], ["N", 0.3304, 0.5005, 0.0108], ["N", 0.5061, 0.8362, 0.0095], ["N", 0.4933, 0.3231, 0.0112], ["N", 0.6659, 0.6629, 0.0102], ["N", 0.8426, 0.0027, 0.0091], ["N", 0.6678, 0.167, 0.0113], ["N", 0.8296, 0.4974, 0.0112], ["N", 0.9958, 0.8291, 0.0134], ["N", 0.0046, 0.3386, 0.0112], ["Ga", 0.1688, 0.6698, 0.0455], ["Ga", 0.3353, 0.9987, 0.0464], ["Ga", 0.1662, 0.1684, 0.0472], ["Ga", 0.3327, 0.4997, 0.0452], ["Ga", 0.5019, 0.8345, 0.0445], ["Ga", 0.5001, 0.3327, 0.0457], ["Ga", 0.6669, 0.6672, 0.0448], ["Ga", 0.8336, 0.9995, 0.0447], ["Ga", 0.666, 0.1665, 0.0453], ["Ga", 0.831, 0.4997, 0.0459], ["Ga", 0.9991, 0.8319, 0.0468], ["Ga", 0.0009, 0.3324, 0.046], ["N", 0.0, 0.5, 0.057], ["N", 0.1667, 0.8333, 0.057], ["N", 0.0, 0.0, 0.057], ["N", 0.1667, 0.3333, 0.057], ["N", 0.3333, 0.6667, 0.057], ["N", 0.3333, 0.1667, 0.057], ["N", 0.5, 0.5, 0.057], ["N", 0.6667, 0.8333, 0.057], ["N", 0.5, 0.0, 0.057], ["N", 0.6667, 0.3333, 0.057], ["N", 0.8333, 0.6667, 0.057], ["N", 0.8333, 0.1667, 0.057], ["Ga", 0.0, 0.5, 0.0914], ["Ga", 0.1667, 0.8333, 0.0914], ["Ga", 0.0, 0.0, 0.0914], ["Ga", 0.1667, 0.3333, 0.0914], ["Ga", 0.3333, 0.6667, 0.0914], ["Ga", 0.3333, 0.1667, 0.0914], ["Ga", 0.5, 0.5, 0.0914], ["Ga", 0.6667, 0.8333, 0.0914], ["Ga", 0.5, 0.0, 0.0914], ["Ga", 0.6667, 0.3333, 0.0914], ["Ga", 0.8333, 0.6667, 0.0914], ["Ga", 0.8333, 0.1667, 0.0914], ["N", 0.1667, 0.6667, 0.1027], ["N", 0.3333, 1.0, 0.1027], ["N", 0.1667, 0.1667, 0.1027], ["N", 0.3333, 0.5, 0.1027], ["N", 0.5, 0.8333, 0.1027], ["N", 0.5, 0.3333, 0.1027], ["N", 0.6667, 0.6667, 0.1027], ["N", 0.8333, 1.0, 0.1027], ["N", 0.6667, 0.1667, 0.1027], ["N", 0.8333, 0.5, 0.1027], ["N", 0.0, 0.8333, 0.1027], ["N", 1.0, 0.3333, 0.1027], ["Ga", 0.1667, 0.6667, 0.1371], ["Ga", 0.3333, 1.0, 0.1371], ["Ga", 0.1667, 0.1667, 0.1371], ["Ga", 0.3333, 0.5, 0.1371], ["Ga", 0.5, 0.8333, 0.1371], ["Ga", 0.5, 0.3333, 0.1371], ["Ga", 0.6667, 0.6667, 0.1371], ["Ga", 0.8333, 1.0, 0.1371], ["Ga", 0.6667, 0.1667, 0.1371], ["Ga", 0.8333, 0.5, 0.1371], ["Ga", 0.0, 0.8333, 0.1371], ["Ga", 1.0, 0.3333, 0.1371], ["N", 0.0, 0.5, 0.1483], ["N", 0.1667, 0.8333, 0.1483], ["N", 0.0, 0.0, 0.1483], ["N", 0.1667, 0.3333, 0.1483], ["N", 0.3333, 0.6667, 0.1483], ["N", 0.3333, 0.1667, 0.1483], ["N", 0.5, 0.5, 0.1483], ["N", 0.6667, 0.8333, 0.1483], ["N", 0.5, 0.0, 0.1483], ["N", 0.6667, 0.3333, 0.1483], ["N", 0.8333, 0.6667, 0.1483], ["N", 0.8333, 0.1667, 0.1483], ["Ga", 0.0, 0.5, 0.1828], ["Ga", 0.1667, 0.8333, 0.1828], ["Ga", 0.0, 0.0, 0.1828], ["Ga", 0.1667, 0.3333, 0.1828], ["Ga", 0.3333, 0.6667, 0.1828], ["Ga", 0.3333, 0.1667, 0.1828], ["Ga", 0.5, 0.5, 0.1828], ["Ga", 0.6667, 0.8333, 0.1828], ["Ga", 0.5, 0.0, 0.1828], ["Ga", 0.6667, 0.3333, 0.1828], ["Ga", 0.8333, 0.6667, 0.1828], ["Ga", 0.8333, 0.1667, 0.1828], ["N", 0.1667, 0.6667, 0.194], ["N", 0.3333, 1.0, 0.194], ["N", 0.1667, 0.1667, 0.194], ["N", 0.3333, 0.5, 0.194], ["N", 0.5, 0.8333, 0.194], ["N", 0.5, 0.3333, 0.194], ["N", 0.6667, 0.6667, 0.194], ["N", 0.8333, 1.0, 0.194], ["N", 0.6667, 0.1667, 0.194], ["N", 0.8333, 0.5, 0.194], ["N", 0.0, 0.8333, 0.194], ["N", 1.0, 0.3333, 0.194], ["H", 0.3333, 1.0, 0.212], ["H", 0.1667, 0.1667, 0.212], ["H", 0.3333, 0.5, 0.212], ["H", 0.5, 0.8333, 0.212], ["H", 0.6667, 0.6667, 0.212], ["H", 0.6667, 0.1667, 0.212], ["H", 0.8333, 0.5, 0.212], ["H", 0.0, 0.8333, 0.212], ["H", 1.0, 0.3333, 0.212], ["O", 0.013, 0.9012, 0.6462], ["O", 0.3435, 0.5978, 0.7681], ["Ba", 0.743, 0.0316, 0.7336], ["Ba", 0.6924, 0.8331, 0.5437], ["O", 0.3304, 0.2663, 0.6426], ["Ba", 0.6017, 0.3974, 0.7198], ["O", 0.1639, 0.3017, 0.966], ["Sc", 0.4145, 0.2191, 0.6718], ["O", 0.5187, 0.419, 0.6006], ["O", 0.9917, 0.6329, 0.6764], ["Sc", 0.7077, 0.1978, 0.5461], ["Ba", 0.4723, 0.1589, 0.6143], ["O", 0.6139, 0.3551, 0.6664], ["O", 0.5633, 0.0024, 0.526], ["O", 0.7748, 0.0232, 0.7751], ["O", 0.8369, 0.1981, 0.9684], ["Sc", 0.4083, 0.9402, 0.6905], ["O", 0.1465, 0.7178, 0.6303], ["O", 0.5968, 0.839, 0.5868], ["Ba", 0.5271, 0.3024, 0.8331], ["O", 0.3202, 0.8435, 0.723], ["O", 0.4411, 0.5687, 0.9266], ["O", 0.9277, 0.1993, 0.6658], ["O", 0.3194, 0.2805, 0.6966], ["O", 0.6312, 0.65, 0.7241], ["Ba", 0.1312, 0.1239, 0.6117], ["O", 0.591, 0.9469, 0.6904], ["Ba", 0.4146, 0.7862, 0.6314], ["Ba", 0.9915, 0.9931, 0.7717], ["Ba", 0.7735, 0.8181, 0.6198], ["O", 0.6551, 0.3327, 0.9667], ["O", 0.1728, 0.0091, 0.9799], ["O", 0.9588, 0.0181, 0.5256], ["Ba", 0.7344, 0.2302, 0.6869], ["O", 0.5804, 0.1144, 0.5758], ["O", 0.8913, 0.7094, 0.5968], ["O", 0.801, 0.0755, 0.5598], ["Ba", 0.3513, 0.3577, 0.5509], ["Ba", 0.7289, 0.4983, 0.57], ["Sc", 0.3287, 0.4894, 0.9539], ["O", 0.1364, 0.6675, 0.5755], ["Sc", 0.1423, 0.8375, 0.6587], ["Ba", 0.8131, 0.5446, 0.6431], ["O", 0.713, 0.2548, 0.8436], ["Ba", 0.1105, 0.483, 0.6606], ["Ba", 0.5571, 0.6005, 0.7705], ["O", 0.2982, 0.1463, 0.5282], ["O", 0.4094, 0.3949, 0.8037], ["Ba", 0.718, 0.2066, 0.8871], ["Sc", 0.3659, 0.2294, 0.7807], ["Ba", 0.2336, 0.3762, 0.735], ["Sc", 0.9602, 0.464, 0.7398], ["Sc", 0.8262, 0.1765, 0.6362], ["Sc", 0.6794, 0.1814, 0.948], ["Ba", 0.1934, 0.4219, 0.7981], ["Ba", 0.0212, 0.5375, 0.537], ["Ba", 0.5028, 0.6848, 0.6899], ["O", 0.6645, 0.338, 0.5291], ["Ba", 0.9155, 0.0563, 0.9483], ["O", 0.5705, 0.6431, 0.6459], ["Ba", 0.4007, 0.2015, 0.9492], ["O", 0.8591, 0.3657, 0.5663], ["O", 0.5333, 0.2226, 0.7951], ["O", 0.8689, 0.2449, 0.5226], ["Sc", 0.6993, 0.0416, 0.5908], ["O", 0.3524, 0.012, 0.6576], ["O", 0.7825, 0.3002, 0.73], ["O", 0.1922, 0.8065, 0.526], ["O", 0.7389, 0.0789, 0.9234], ["Sc", 0.0936, 0.7679, 0.6002], ["O", 0.8865, 0.0991, 0.6108], ["Ba", 0.7597, 0.2246, 0.7947], ["O", 0.5918, 0.2402, 0.9205], ["O", 0.1678, 0.2326, 0.7731], ["Sc", 0.9886, 0.1886, 0.5434], ["O", 0.6913, 0.8403, 0.9646], ["O", 0.8946, 0.376, 0.6308], ["O", 0.245, 0.0148, 0.7729], ["O", 0.9998, 0.6627, 0.7335], ["O", 0.1086, 0.5011, 0.7148], ["O", 0.8382, 0.6832, 0.5301], ["O", 0.1222, 0.2291, 0.5705], ["Sc", 0.4341, 0.4626, 0.6286], ["O", 0.4673, 0.6303, 0.5176], ["Ba", 0.0713, 0.1005, 0.68], ["Ba", 0.263, 0.0609, 0.7285], ["O", 0.1576, 0.3605, 0.5256], ["O", 0.1523, 0.8924, 0.6935], ["O", 0.3274, 0.6548, 0.967], ["O", 0.5054, 0.0292, 0.9652], ["Ba", 0.2448, 0.7663, 0.7641], ["Ba", 0.8842, 0.7669, 0.7083], ["Ba", 0.0927, 0.9307, 0.5491], ["O", 0.6285, 0.0531, 0.6255], ["O", 0.8817, 0.6886, 0.968], ["O", 0.9733, 0.0142, 0.7245], ["O", 0.2245, 0.9683, 0.5917], ["Ba", 0.6859, 0.5669, 0.9427], ["O", 0.2921, 0.7347, 0.6768], ["Sc", 0.1419, 0.6968, 0.7048], ["O", 0.478, 0.14, 0.7007], ["Ba", 0.38, 0.8825, 0.5591], ["Ba", 0.5085, 0.824, 0.9368], ["Ba", 0.065, 0.4246, 0.5953], ["O", 0.2815, 0.504, 0.624], ["O", 0.0027, 0.4444, 0.7723], ["O", 0.4404, 0.341, 0.7515], ["O", 0.4729, 0.4559, 0.969]]}, "structure_after_r2scan": {"lattice_angstrom": [[9.567, 5.524, 0.0], [-9.567, 5.524, 0.0], [0.0, 0.0, 56.838]], "sites_fractional": [["Ga", 0.0007, 0.4985, 0.4846], ["Ga", 0.1761, 0.8324, 0.4955], ["Ga", 0.9984, 0.0026, 0.4942], ["Ga", 0.1638, 0.3332, 0.4942], ["Ga", 0.3503, 0.6589, 0.4938], ["Ga", 0.3281, 0.1638, 0.4972], ["Ga", 0.4962, 0.5152, 0.4938], ["Ga", 0.6649, 0.8347, 0.4864], ["Ga", 0.5081, 0.0031, 0.4959], ["Ga", 0.6616, 0.333, 0.4971], ["Ga", 0.8379, 0.6711, 0.4974], ["Ga", 0.8312, 0.1744, 0.493], ["N", 0.1767, 0.6642, 0.4828], ["N", 0.3394, 0.0023, 0.4839], ["N", 0.1643, 0.1665, 0.4828], ["N", 0.326, 0.4908, 0.4801], ["N", 0.4972, 0.8336, 0.4812], ["N", 0.4973, 0.3409, 0.4852], ["N", 0.673, 0.6696, 0.4821], ["N", 0.8317, 0.0048, 0.4818], ["N", 0.6646, 0.172, 0.4822], ["N", 0.8325, 0.5023, 0.4835], ["N", 0.0053, 0.8352, 0.4841], ["N", 0.0008, 0.3318, 0.4802], ["Ga", 0.1714, 0.67, 0.4477], ["Ga", 0.3349, 0.0015, 0.4494], ["Ga", 0.1676, 0.1671, 0.4488], ["Ga", 0.3318, 0.4982, 0.4471], ["Ga", 0.4974, 0.8343, 0.4471], ["Ga", 0.4983, 0.3333, 0.4498], ["Ga", 0.6675, 0.6645, 0.4475], ["Ga", 0.8357, 0.0028, 0.4474], ["Ga", 0.6656, 0.1674, 0.4485], ["Ga", 0.8286, 0.4997, 0.4481], ["Ga", 0.0008, 0.8336, 0.4493], ["Ga", 0.001, 0.3306, 0.4466], ["N", 0.0, 0.5, 0.4367], ["N", 0.1667, 0.8333, 0.4367], ["N", 0.0, 0.0, 0.4367], ["N", 0.1667, 0.3333, 0.4367], ["N", 0.3333, 0.6667, 0.4367], ["N", 0.3333, 0.1667, 0.4367], ["N", 0.5, 0.5, 0.4367], ["N", 0.6667, 0.8333, 0.4367], ["N", 0.5, 0.0, 0.4367], ["N", 0.6667, 0.3333, 0.4367], ["N", 0.8333, 0.6667, 0.4367], ["N", 0.8333, 0.1667, 0.4367], ["Ga", 0.0, 0.5, 0.4023], ["Ga", 0.1667, 0.8333, 0.4023], ["Ga", 0.0, 0.0, 0.4023], ["Ga", 0.1667, 0.3333, 0.4023], ["Ga", 0.3333, 0.6667, 0.4023], ["Ga", 0.3333, 0.1667, 0.4023], ["Ga", 0.5, 0.5, 0.4023], ["Ga", 0.6667, 0.8333, 0.4023], ["Ga", 0.5, 0.0, 0.4023], ["Ga", 0.6667, 0.3333, 0.4023], ["Ga", 0.8333, 0.6667, 0.4023], ["Ga", 0.8333, 0.1667, 0.4023], ["N", 0.1667, 0.6667, 0.391], ["N", 0.3333, 1.0, 0.391], ["N", 0.1667, 0.1667, 0.391], ["N", 0.3333, 0.5, 0.391], ["N", 0.5, 0.8333, 0.391], ["N", 0.5, 0.3333, 0.391], ["N", 0.6667, 0.6667, 0.391], ["N", 0.8333, 1.0, 0.391], ["N", 0.6667, 0.1667, 0.391], ["N", 0.8333, 0.5, 0.391], ["N", 0.0, 0.8333, 0.391], ["N", 1.0, 0.3333, 0.391], ["Ga", 0.1667, 0.6667, 0.3566], ["Ga", 0.3333, 1.0, 0.3566], ["Ga", 0.1667, 0.1667, 0.3566], ["Ga", 0.3333, 0.5, 0.3566], ["Ga", 0.5, 0.8333, 0.3566], ["Ga", 0.5, 0.3333, 0.3566], ["Ga", 0.6667, 0.6667, 0.3566], ["Ga", 0.8333, 1.0, 0.3566], ["Ga", 0.6667, 0.1667, 0.3566], ["Ga", 0.8333, 0.5, 0.3566], ["Ga", 0.0, 0.8333, 0.3566], ["Ga", 1.0, 0.3333, 0.3566], ["N", 0.0, 0.5, 0.3453], ["N", 0.1667, 0.8333, 0.3453], ["N", 0.0, 0.0, 0.3453], ["N", 0.1667, 0.3333, 0.3453], ["N", 0.3333, 0.6667, 0.3453], ["N", 0.3333, 0.1667, 0.3453], ["N", 0.5, 0.5, 0.3453], ["N", 0.6667, 0.8333, 0.3453], ["N", 0.5, 0.0, 0.3453], ["N", 0.6667, 0.3333, 0.3453], ["N", 0.8333, 0.6667, 0.3453], ["N", 0.8333, 0.1667, 0.3453], ["Ga", 0.0, 0.5, 0.3109], ["Ga", 0.1667, 0.8333, 0.3109], ["Ga", 0.0, 0.0, 0.3109], ["Ga", 0.1667, 0.3333, 0.3109], ["Ga", 0.3333, 0.6667, 0.3109], ["Ga", 0.3333, 0.1667, 0.3109], ["Ga", 0.5, 0.5, 0.3109], ["Ga", 0.6667, 0.8333, 0.3109], ["Ga", 0.5, 0.0, 0.3109], ["Ga", 0.6667, 0.3333, 0.3109], ["Ga", 0.8333, 0.6667, 0.3109], ["Ga", 0.8333, 0.1667, 0.3109], ["N", 0.1667, 0.6667, 0.2996], ["N", 0.3333, 1.0, 0.2996], ["N", 0.1667, 0.1667, 0.2996], ["N", 0.3333, 0.5, 0.2996], ["N", 0.5, 0.8333, 0.2996], ["N", 0.5, 0.3333, 0.2996], ["N", 0.6667, 0.6667, 0.2996], ["N", 0.8333, 1.0, 0.2996], ["N", 0.6667, 0.1667, 0.2996], ["N", 0.8333, 0.5, 0.2996], ["N", 0.0, 0.8333, 0.2996], ["N", 1.0, 0.3333, 0.2996], ["H", 0.3333, 1.0, 0.2817], ["H", 0.1667, 0.1667, 0.2817], ["H", 0.3333, 0.5, 0.2817], ["H", 0.5, 0.8333, 0.2817], ["H", 0.6667, 0.6667, 0.2817], ["H", 0.6667, 0.1667, 0.2817], ["H", 0.8333, 0.5, 0.2817], ["H", 0.0, 0.8333, 0.2817], ["H", 1.0, 0.3333, 0.2817], ["Ga", 0.9994, 0.504, 0.0047], ["Ga", 0.1649, 0.8515, 0.9998], ["Ga", 0.0176, 0.0009, 0.0023], ["Ga", 0.1662, 0.3317, 0.9985], ["Ga", 0.3354, 0.6703, 0.9988], ["Ga", 0.3173, 0.1509, 0.0041], ["Ga", 0.4966, 0.4936, 0.0006], ["Ga", 0.6719, 0.8315, 0.9966], ["Ga", 0.5048, 0.003, 0.9981], ["Ga", 0.6637, 0.3304, 0.9995], ["Ga", 0.8373, 0.6685, 0.9983], ["Ga", 0.8356, 0.1729, 0.0], ["N", 0.1672, 0.6767, 0.0093], ["N", 0.3401, 0.9964, 0.0126], ["N", 0.1659, 0.1741, 0.0138], ["N", 0.3308, 0.5007, 0.0109], ["N", 0.5057, 0.8359, 0.0097], ["N", 0.4922, 0.3233, 0.0114], ["N", 0.6664, 0.6634, 0.0102], ["N", 0.8428, 0.0031, 0.0091], ["N", 0.6676, 0.1664, 0.0116], ["N", 0.8301, 0.4981, 0.0115], ["N", 0.9963, 0.8293, 0.0133], ["N", 0.0049, 0.3391, 0.0113], ["Ga", 0.1687, 0.6699, 0.0453], ["Ga", 0.3353, 0.9988, 0.0464], ["Ga", 0.1662, 0.1683, 0.0471], ["Ga", 0.3327, 0.4997, 0.0451], ["Ga", 0.5018, 0.8345, 0.0444], ["Ga", 0.4996, 0.3326, 0.0457], ["Ga", 0.667, 0.6671, 0.0447], ["Ga", 0.8339, 0.9996, 0.0446], ["Ga", 0.6658, 0.1662, 0.0454], ["Ga", 0.8313, 0.5, 0.0458], ["Ga", 0.999, 0.832, 0.0466], ["Ga", 0.001, 0.3327, 0.0459], ["N", 0.0, 0.5, 0.057], ["N", 0.1667, 0.8333, 0.057], ["N", 0.0, 0.0, 0.057], ["N", 0.1667, 0.3333, 0.057], ["N", 0.3333, 0.6667, 0.057], ["N", 0.3333, 0.1667, 0.057], ["N", 0.5, 0.5, 0.057], ["N", 0.6667, 0.8333, 0.057], ["N", 0.5, 0.0, 0.057], ["N", 0.6667, 0.3333, 0.057], ["N", 0.8333, 0.6667, 0.057], ["N", 0.8333, 0.1667, 0.057], ["Ga", 0.0, 0.5, 0.0914], ["Ga", 0.1667, 0.8333, 0.0914], ["Ga", 0.0, 0.0, 0.0914], ["Ga", 0.1667, 0.3333, 0.0914], ["Ga", 0.3333, 0.6667, 0.0914], ["Ga", 0.3333, 0.1667, 0.0914], ["Ga", 0.5, 0.5, 0.0914], ["Ga", 0.6667, 0.8333, 0.0914], ["Ga", 0.5, 0.0, 0.0914], ["Ga", 0.6667, 0.3333, 0.0914], ["Ga", 0.8333, 0.6667, 0.0914], ["Ga", 0.8333, 0.1667, 0.0914], ["N", 0.1667, 0.6667, 0.1027], ["N", 0.3333, 1.0, 0.1027], ["N", 0.1667, 0.1667, 0.1027], ["N", 0.3333, 0.5, 0.1027], ["N", 0.5, 0.8333, 0.1027], ["N", 0.5, 0.3333, 0.1027], ["N", 0.6667, 0.6667, 0.1027], ["N", 0.8333, 1.0, 0.1027], ["N", 0.6667, 0.1667, 0.1027], ["N", 0.8333, 0.5, 0.1027], ["N", 0.0, 0.8333, 0.1027], ["N", 1.0, 0.3333, 0.1027], ["Ga", 0.1667, 0.6667, 0.1371], ["Ga", 0.3333, 1.0, 0.1371], ["Ga", 0.1667, 0.1667, 0.1371], ["Ga", 0.3333, 0.5, 0.1371], ["Ga", 0.5, 0.8333, 0.1371], ["Ga", 0.5, 0.3333, 0.1371], ["Ga", 0.6667, 0.6667, 0.1371], ["Ga", 0.8333, 1.0, 0.1371], ["Ga", 0.6667, 0.1667, 0.1371], ["Ga", 0.8333, 0.5, 0.1371], ["Ga", 0.0, 0.8333, 0.1371], ["Ga", 1.0, 0.3333, 0.1371], ["N", 0.0, 0.5, 0.1483], ["N", 0.1667, 0.8333, 0.1483], ["N", 0.0, 0.0, 0.1483], ["N", 0.1667, 0.3333, 0.1483], ["N", 0.3333, 0.6667, 0.1483], ["N", 0.3333, 0.1667, 0.1483], ["N", 0.5, 0.5, 0.1483], ["N", 0.6667, 0.8333, 0.1483], ["N", 0.5, 0.0, 0.1483], ["N", 0.6667, 0.3333, 0.1483], ["N", 0.8333, 0.6667, 0.1483], ["N", 0.8333, 0.1667, 0.1483], ["Ga", 0.0, 0.5, 0.1828], ["Ga", 0.1667, 0.8333, 0.1828], ["Ga", 0.0, 0.0, 0.1828], ["Ga", 0.1667, 0.3333, 0.1828], ["Ga", 0.3333, 0.6667, 0.1828], ["Ga", 0.3333, 0.1667, 0.1828], ["Ga", 0.5, 0.5, 0.1828], ["Ga", 0.6667, 0.8333, 0.1828], ["Ga", 0.5, 0.0, 0.1828], ["Ga", 0.6667, 0.3333, 0.1828], ["Ga", 0.8333, 0.6667, 0.1828], ["Ga", 0.8333, 0.1667, 0.1828], ["N", 0.1667, 0.6667, 0.194], ["N", 0.3333, 1.0, 0.194], ["N", 0.1667, 0.1667, 0.194], ["N", 0.3333, 0.5, 0.194], ["N", 0.5, 0.8333, 0.194], ["N", 0.5, 0.3333, 0.194], ["N", 0.6667, 0.6667, 0.194], ["N", 0.8333, 1.0, 0.194], ["N", 0.6667, 0.1667, 0.194], ["N", 0.8333, 0.5, 0.194], ["N", 0.0, 0.8333, 0.194], ["N", 1.0, 0.3333, 0.194], ["H", 0.3333, 1.0, 0.212], ["H", 0.1667, 0.1667, 0.212], ["H", 0.3333, 0.5, 0.212], ["H", 0.5, 0.8333, 0.212], ["H", 0.6667, 0.6667, 0.212], ["H", 0.6667, 0.1667, 0.212], ["H", 0.8333, 0.5, 0.212], ["H", 0.0, 0.8333, 0.212], ["H", 1.0, 0.3333, 0.212], ["O", 0.9894, 0.8725, 0.6465], ["O", 0.3023, 0.5593, 0.7692], ["Ba", 0.6914, 0.9274, 0.7292], ["Ba", 0.6926, 0.8229, 0.5435], ["O", 0.3273, 0.2351, 0.6397], ["Ba", 0.55, 0.3706, 0.7185], ["O", 0.1644, 0.3012, 0.9664], ["Sc", 0.3956, 0.1798, 0.6706], ["O", 0.4942, 0.3985, 0.5965], ["O", 0.9617, 0.6005, 0.6773], ["Sc", 0.7038, 0.186, 0.5469], ["Ba", 0.4655, 0.1362, 0.6126], ["O", 0.5977, 0.3223, 0.6694], ["O", 0.5633, 0.992, 0.5257], ["O", 0.7174, 0.9528, 0.7709], ["O", 0.8399, 0.2027, 0.9687], ["Sc", 0.3852, 0.9011, 0.6889], ["O", 0.1025, 0.6735, 0.6303], ["O", 0.5917, 0.8163, 0.5842], ["Ba", 0.5055, 0.2793, 0.8325], ["O", 0.3062, 0.8061, 0.7219], ["O", 0.4347, 0.5617, 0.926], ["O", 0.8952, 0.1649, 0.6688], ["O", 0.2983, 0.2418, 0.6942], ["O", 0.6096, 0.6455, 0.7225], ["Ba", 0.1133, 0.0817, 0.6129], ["O", 0.5637, 0.9003, 0.6869], ["Ba", 0.3766, 0.7535, 0.6309], ["Ba", 0.9602, 0.9536, 0.7718], ["Ba", 0.7564, 0.7854, 0.6187], ["O", 0.6521, 0.332, 0.9678], ["O", 0.1732, 0.0093, 0.9797], ["O", 0.9567, 0.0076, 0.5254], ["Ba", 0.7164, 0.2055, 0.6926], ["O", 0.5747, 0.0911, 0.5756], ["O", 0.8985, 0.7197, 0.59], ["O", 0.8043, 0.072, 0.561], ["Ba", 0.3475, 0.3489, 0.5533], ["Ba", 0.7203, 0.4942, 0.5669], ["Sc", 0.3273, 0.4884, 0.9537], ["O", 0.1418, 0.6375, 0.5769], ["Sc", 0.1135, 0.8013, 0.6586], ["Ba", 0.7805, 0.5054, 0.6446], ["O", 0.6803, 0.2563, 0.8535], ["Ba", 0.0731, 0.4431, 0.6615], ["Ba", 0.52, 0.5718, 0.7714], ["O", 0.2909, 0.1402, 0.5282], ["O", 0.3828, 0.3722, 0.8037], ["Ba", 0.7531, 0.2458, 0.8898], ["Sc", 0.3299, 0.2, 0.7812], ["Ba", 0.1733, 0.3364, 0.7398], ["Sc", 0.93, 0.4442, 0.7406], ["Sc", 0.7894, 0.1296, 0.639], ["Sc", 0.6772, 0.1808, 0.9489], ["Ba", 0.1612, 0.3915, 0.8009], ["Ba", 0.0311, 0.5223, 0.5388], ["Ba", 0.469, 0.6356, 0.686], ["O", 0.6538, 0.3219, 0.5288], ["Ba", 0.9123, 0.0559, 0.9483], ["O", 0.5608, 0.5984, 0.6439], ["Ba", 0.3991, 0.2024, 0.949], ["O", 0.8475, 0.3606, 0.5663], ["O", 0.4975, 0.1882, 0.7947], ["O", 0.8662, 0.235, 0.5232], ["Sc", 0.6901, 0.0161, 0.5912], ["O", 0.3262, 0.9687, 0.6561], ["O", 0.7358, 0.2995, 0.7347], ["O", 0.1832, 0.7942, 0.5264], ["O", 0.7299, 0.0725, 0.9253], ["Sc", 0.0826, 0.7379, 0.5989], ["O", 0.8707, 0.0734, 0.6133], ["Ba", 0.7098, 0.1781, 0.7806], ["O", 0.5987, 0.2536, 0.9229], ["O", 0.1269, 0.1935, 0.7781], ["Sc", 0.9874, 0.1759, 0.5435], ["O", 0.6909, 0.8408, 0.9648], ["O", 0.8502, 0.3254, 0.6319], ["O", 0.2142, 0.9858, 0.7719], ["O", 0.9996, 0.6517, 0.7356], ["O", 0.0581, 0.4563, 0.7138], ["O", 0.8264, 0.6746, 0.5292], ["O", 0.1144, 0.2046, 0.571], ["Sc", 0.412, 0.4308, 0.6262], ["O", 0.4651, 0.6283, 0.5177], ["Ba", 0.044, 0.0668, 0.681], ["Ba", 0.2419, 0.0281, 0.7276], ["O", 0.1546, 0.3552, 0.5261], ["O", 0.1322, 0.857, 0.6932], ["O", 0.3268, 0.654, 0.967], ["O", 0.5015, 0.0267, 0.9656], ["Ba", 0.233, 0.7506, 0.7641], ["Ba", 0.8655, 0.726, 0.7085], ["Ba", 0.0865, 0.9189, 0.5505], ["O", 0.6005, 0.0065, 0.6244], ["O", 0.8804, 0.6852, 0.9679], ["O", 0.9518, 0.977, 0.7246], ["O", 0.2268, 0.9358, 0.592], ["Ba", 0.6843, 0.5563, 0.9422], ["O", 0.2614, 0.6934, 0.6759], ["Sc", 0.1229, 0.6646, 0.705], ["O", 0.4541, 0.099, 0.6997], ["Ba", 0.3772, 0.8577, 0.5592], ["Ba", 0.5087, 0.8246, 0.9364], ["Ba", 0.0311, 0.3787, 0.5975], ["O", 0.2549, 0.4699, 0.6261], ["O", 0.9731, 0.3915, 0.7706], ["O", 0.3914, 0.3105, 0.7514], ["O", 0.4737, 0.4592, 0.969]]}, "definitions": "The barrier for holes is the channel's valence edge less the insulator's, and that for electrons is the insulator's conduction edge less the channel's. By our own rule, the glass's valence edge passes over one filled level for every 20 anions, which in oxides usually puts it 0.2 to 0.7 eV under the highest, and with nitrogen can put it further. Its conduction edge passes over up to as many empty levels that are spread over fewer than ten atoms.", "run_times": ["r²SCAN and HSE06 on the channel's crystal (4 atoms): 11 s on 16 vCPUs (Intel Xeon).", "melt, quench and vibrations of the glass with PET-MAD, 6 runs (99 atoms): 1,649 to 1,700 s each on 4 vCPUs (AMD EPYC).", "r²SCAN relaxation of the glass in the DFT code, 6 runs (99 atoms): 242 to 866 s each on 16 vCPUs (AMD EPYC).", "levels of the glass in the DFT code, once with HSE06 and twice with dielectric-dependent PBE0, 6 runs (99 atoms): 362 to 1,234 s each on 16 vCPUs (AMD EPYC, Intel Xeon).", "melt and quench of the insulator on the channel with PET-MAD, 10 runs (276 atoms): 623 to 1,453 s each on 16 vCPUs (AMD EPYC, Intel Xeon).", "r²SCAN relaxation of the stack in the DFT code, 10 runs (366 atoms): 510 to 2,183 s each on 16 vCPUs (AMD EPYC, Intel Xeon)."]}